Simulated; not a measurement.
{"material": "amorphous Lu₀.₉Hf₀.₁O₁.₅₅ on GaN", "family": "amorphous insulators on GaN and silicon carbide", "design": {"channel": "GaN", "host": "Lu", "guest": "Hf", "share": 0.1, "nitrogen": 0}, "what": "one cell of amorphous Lu₀.₉Hf₀.₁O₁.₅₅", "formula": "Hf4Lu36O62", "method": "Quenched from the melt with the learned potential PET-MAD, which also gave the vibrations, and relaxed with its cell in r²SCAN (our DFT code). The gap with vibrations is from one snapshot, so its difference from the gap at rest is noisy. A gap is at Γ. It passes over one filled level for every 20 anions, and up to as many empty ones that are spread over fewer than ten atoms. The optical permittivity is from r²SCAN in VASP.", "check_against_measurements": {"summary": "Barriers for holes were compared with 18 photoemission values from three groups, mostly of simple oxides on GaN. A change of insulator within one group's values was 0.63 eV off, against 1.03 eV for predicting no change, but among the metal oxides alone it was hardly better than predicting no change. Barriers for electrons failed the same check (1.6 eV off, no better than no change), and oxynitrides, the interface's own dipole and the other properties are unchecked.", "properties": {"barrier for holes": {"bar": "missed, with an error in a change of 0.63 eV, where 0.5 was allowed and predicting no change gives 1.03", "least_change_taken_as_resolved": "0.65 eV"}}, "failed": {"barrier for electrons": "an error in a change of 1.63 eV, against a bar of 0.50 and 1.60 for predicting no change"}}, "known_limit": "Against 12 measured cases on GaN and SiC, ten of this method's conduction edges were within about 0.8 eV, as often high as low. MgO's was about 3 eV too low, and that of an oxide of Al and Ti 1.5 eV too high. So a change in the barrier for electrons between insulators was no better than predicting none.", "caveats": ["By our own rule, a cell is partly crystallised if its cations' strongest Bragg peak is over half a perfect crystal's. Glassy ones have 0.15 to 0.4 of it, and some lie between.", "The hybrid's gaps of these glasses can miss those of real films by about 2 eV either way. Silica's is 9.9 eV against a measured 8.9 (Afanas'ev and Stesmans, 2000), and MgO's barriers on GaN are 2.3 eV for holes and 0.1 for electrons, against a measured 1.2 and 2.8 (Supardan and colleagues, 2019)."], "quench_ps": 13.8, "partly_crystallised": false, "density_g_cm3": 9.451, "optical_permittivity_zz": 3.79, "gap_ev": {"r2scan": 3.934, "hse06": 5.034, "dielectric_dependent_pbe0": 5.898, "dielectric_dependent_pbe0_with_vibrations": 5.614}, "cations": {"Hf": {"anions_around": 5.75, "median_bond_angstrom": 2.075}, "Lu": {"anions_around": 6.472, "median_bond_angstrom": 2.246}}, "largest_force_left_ev_angstrom": 0.028, "structure_from_learned_potential": {"lattice_angstrom": [[11.266, 0.0, 0.0], [0.0, 11.266, 0.0], [0.0, 0.0, 11.266]], "sites_fractional": [["O", 0.3023, 0.41, 0.4774], ["O", 0.2647, 0.0019, 0.1727], ["Lu", 0.2946, 0.6131, 0.0247], ["O", 0.3168, 0.2795, 0.7356], ["Lu", 0.1033, 0.0756, 0.2644], ["Lu", 0.0863, 0.8357, 0.0042], ["O", 0.6413, 0.4769, 0.1689], ["Lu", 0.9714, 0.214, 0.5125], ["O", 0.8879, 0.5332, 0.2795], ["O", 0.1027, 0.335, 0.6155], ["Lu", 0.1978, 0.4253, 0.7663], ["O", 0.3516, 0.2462, 0.2116], ["Lu", 0.5522, 0.8273, 0.7191], ["O", 0.5376, 0.4715, 0.3938], ["O", 0.8582, 0.6436, 0.8329], ["Lu", 0.7052, 0.3717, 0.0085], ["Lu", 0.7413, 0.1437, 0.2311], ["Lu", 0.7776, 0.8604, 0.2393], ["O", 0.9462, 0.8046, 0.3087], ["Lu", 0.9211, 0.7648, 0.7053], ["O", 0.1042, 0.516, 0.0779], ["Lu", 0.9088, 0.1003, 0.9952], ["Lu", 0.9015, 0.4086, 0.6944], ["Hf", 0.0434, 0.795, 0.4545], ["O", 0.0249, 0.4409, 0.8322], ["O", 0.9125, 0.1948, 0.324], ["O", 0.1129, 0.4361, 0.2924], ["O", 0.7401, 0.4869, 0.6175], ["O", 0.8374, 0.2451, 0.0942], ["O", 0.7608, 0.0427, 0.8835], ["Lu", 0.6461, 0.557, 0.7827], ["O", 0.7504, 0.39, 0.8221], ["O", 0.6844, 0.6956, 0.3298], ["Lu", 0.3038, 0.8203, 0.2655], ["O", 0.0571, 0.1345, 0.8724], ["O", 0.5031, 0.9569, 0.849], ["O", 0.2441, 0.5757, 0.6551], ["O", 0.5966, 0.2319, 0.0936], ["O", 0.8622, 0.4771, 0.0462], ["O", 0.6798, 0.9718, 0.35], ["Lu", 0.1287, 0.482, 0.4765], ["Lu", 0.2018, 0.0997, 0.0039], ["Lu", 0.568, 0.7979, 0.4466], ["Hf", 0.5654, 0.0725, 0.464], ["O", 0.4147, 0.1175, 0.5556], ["O", 0.379, 0.4932, 0.1734], ["O", 0.6921, 0.7705, 0.0892], ["Lu", 0.434, 0.0785, 0.2092], ["O", 0.1838, 0.7398, 0.1415], ["Lu", 0.2658, 0.246, 0.5533], ["Lu", 0.5096, 0.6058, 0.253], ["O", 0.1355, 0.6617, 0.3987], ["O", 0.6073, 0.939, 0.5771], ["O", 0.6806, 0.1655, 0.5504], ["O", 0.9638, 0.8897, 0.8571], ["O", 0.2865, 0.4355, 0.9395], ["O", 0.6252, 0.7315, 0.8676], ["O", 0.1661, 0.9088, 0.3835], ["Lu", 0.5864, 0.0937, 0.955], ["Lu", 0.5087, 0.8137, 0.9973], ["O", 0.5321, 0.977, 0.0925], ["O", 0.1031, 0.2284, 0.1338], ["O", 0.8513, 0.2367, 0.6676], ["Hf", 0.0759, 0.0062, 0.753], ["O", 0.3748, 0.1583, 0.9453], ["O", 0.509, 0.4405, 0.6961], ["Lu", 0.2502, 0.7444, 0.7492], ["O", 0.9344, 0.7139, 0.0649], ["Lu", 0.771, 0.0454, 0.684], ["Lu", 0.9564, 0.3517, 0.2053], ["O", 0.3685, 0.8586, 0.6459], ["Lu", 0.3868, 0.0894, 0.7632], ["O", 0.2148, 0.0699, 0.6639], ["O", 0.4284, 0.9547, 0.3724], ["O", 0.5631, 0.4742, 0.9345], ["O", 0.9116, 0.6911, 0.533], ["Lu", 0.4348, 0.5349, 0.5411], ["O", 0.558, 0.2005, 0.7921], ["O", 0.763, 0.855, 0.726], ["Lu", 0.231, 0.3757, 0.1512], ["O", 0.4199, 0.7312, 0.1388], ["Lu", 0.7727, 0.6056, 0.1505], ["O", 0.1463, 0.1509, 0.4354], ["O", 0.0982, 0.8325, 0.6367], ["O", 0.2032, 0.9393, 0.8786], ["O", 0.9497, 0.0291, 0.6196], ["O", 0.5651, 0.6794, 0.5984], ["Lu", 0.6542, 0.3121, 0.6669], ["Lu", 0.441, 0.3466, 0.8688], ["Lu", 0.288, 0.9691, 0.5198], ["Lu", 0.0517, 0.6271, 0.226], ["O", 0.1256, 0.6764, 0.8899], ["Hf", 0.9854, 0.5666, 0.947], ["O", 0.5681, 0.1824, 0.3207], ["O", 0.376, 0.7171, 0.8882], ["O", 0.9355, 0.4201, 0.494], ["O", 0.0447, 1.0, 0.0885], ["Lu", 0.8001, 0.5563, 0.4535], ["Lu", 0.7854, 0.8234, 0.9237], ["O", 0.4145, 0.7028, 0.3884], ["Lu", 0.5078, 0.3486, 0.2453], ["O", 0.8015, 0.0044, 0.1254]]}, "structure_after_r2scan": {"lattice_angstrom": [[11.172, -0.437, -0.12], [-0.437, 11.392, 0.558], [-0.12, 0.558, 11.096]], "sites_fractional": [["O", 0.3022, 0.3966, 0.4653], ["O", 0.2882, 0.9652, 0.1729], ["Lu", 0.3101, 0.6255, 0.0319], ["O", 0.3083, 0.2427, 0.7358], ["Lu", 0.1368, 0.066, 0.2502], ["Lu", 0.1196, 0.8572, 0.998], ["O", 0.6389, 0.4905, 0.1652], ["Lu", 0.9524, 0.1926, 0.5101], ["O", 0.8664, 0.5068, 0.2966], ["O", 0.0785, 0.3232, 0.5959], ["Lu", 0.1798, 0.3722, 0.7712], ["O", 0.2901, 0.2025, 0.1788], ["Lu", 0.5331, 0.8078, 0.762], ["O", 0.5433, 0.4332, 0.4052], ["O", 0.8718, 0.6701, 0.8061], ["Lu", 0.7037, 0.3965, 0.0116], ["Lu", 0.7257, 0.1205, 0.257], ["Lu", 0.8028, 0.8601, 0.2903], ["O", 0.9379, 0.7284, 0.2884], ["Lu", 0.9104, 0.8223, 0.6737], ["O", 0.1283, 0.5226, 0.0557], ["Lu", 0.9237, 0.1245, 0.0352], ["Lu", 0.9, 0.4231, 0.6888], ["Hf", 0.0436, 0.7504, 0.4451], ["O", 0.0415, 0.477, 0.8092], ["O", 0.8511, 0.2319, 0.352], ["O", 0.0934, 0.4314, 0.2905], ["O", 0.7438, 0.4912, 0.5974], ["O", 0.7918, 0.2371, 0.0956], ["O", 0.7913, 0.0438, 0.9055], ["Lu", 0.6575, 0.5567, 0.7682], ["O", 0.7803, 0.4214, 0.8349], ["O", 0.6746, 0.6937, 0.3419], ["Lu", 0.3056, 0.7986, 0.2828], ["O", 0.0603, 0.1941, 0.8615], ["O", 0.5279, 0.953, 0.8769], ["O", 0.2577, 0.5345, 0.6508], ["O", 0.554, 0.2639, 0.0587], ["O", 0.8774, 0.4936, 0.0588], ["O", 0.6649, 0.9539, 0.3711], ["Lu", 0.1425, 0.4825, 0.4725], ["Lu", 0.2165, 0.1553, 0.9838], ["Lu", 0.5642, 0.7923, 0.4703], ["Hf", 0.5291, 0.0519, 0.4622], ["O", 0.3875, 0.1033, 0.5456], ["O", 0.3761, 0.4778, 0.1735], ["O", 0.7406, 0.8061, 0.1152], ["Lu", 0.4339, 0.089, 0.1484], ["O", 0.2014, 0.7354, 0.13], ["Lu", 0.2504, 0.2263, 0.5413], ["Lu", 0.516, 0.5919, 0.2737], ["O", 0.1669, 0.658, 0.3695], ["O", 0.5761, 0.9361, 0.6023], ["O", 0.6605, 0.1544, 0.5223], ["O", 0.9889, 0.8972, 0.8439], ["O", 0.2724, 0.3502, 0.9458], ["O", 0.6417, 0.7272, 0.9139], ["O", 0.147, 0.8952, 0.3713], ["Lu", 0.6233, 0.1133, 0.9474], ["Lu", 0.5642, 0.8352, 0.0428], ["O", 0.596, 0.0069, 0.1167], ["O", 0.0531, 0.2417, 0.1309], ["O", 0.8287, 0.257, 0.6425], ["Hf", 0.0603, 0.0515, 0.7701], ["O", 0.4049, 0.1309, 0.9499], ["O", 0.5197, 0.4172, 0.6899], ["Lu", 0.2445, 0.7024, 0.7355], ["O", 0.9541, 0.7192, 0.0425], ["Lu", 0.7295, 0.0565, 0.6927], ["Lu", 0.9244, 0.3519, 0.2143], ["O", 0.3469, 0.8699, 0.6897], ["Lu", 0.3783, 0.0534, 0.7709], ["O", 0.1777, 0.0583, 0.6441], ["O", 0.41, 0.9074, 0.4137], ["O", 0.5599, 0.4728, 0.9133], ["O", 0.8686, 0.7866, 0.4897], ["Lu", 0.4285, 0.5155, 0.5507], ["O", 0.5842, 0.1839, 0.7638], ["O", 0.7492, 0.8704, 0.7394], ["Lu", 0.2062, 0.3701, 0.1502], ["O", 0.4387, 0.7296, 0.1508], ["Lu", 0.7917, 0.6221, 0.1559], ["O", 0.1189, 0.1498, 0.4159], ["O", 0.1091, 0.7992, 0.6076], ["O", 0.2111, 0.0011, 0.8757], ["O", 0.9232, 0.0349, 0.6371], ["O", 0.554, 0.6727, 0.6333], ["Lu", 0.6413, 0.3158, 0.6007], ["Lu", 0.4518, 0.3235, 0.866], ["Lu", 0.2528, 0.9419, 0.5341], ["Lu", 0.0618, 0.6133, 0.2064], ["O", 0.1397, 0.7036, 0.8876], ["Hf", 0.9912, 0.5859, 0.9245], ["O", 0.5343, 0.1633, 0.2997], ["O", 0.387, 0.6934, 0.8677], ["O", 0.9866, 0.5751, 0.5296], ["O", 0.074, 0.0188, 0.0697], ["Lu", 0.8096, 0.5913, 0.4432], ["Lu", 0.8141, 0.8276, 0.9247], ["O", 0.4247, 0.6685, 0.4075], ["Lu", 0.5055, 0.3462, 0.2313], ["O", 0.8762, 0.0254, 0.2126]]}, "run_times": ["r²SCAN and HSE06 on the channel's crystal in our DFT code (4 atoms): 11 s on 16 vCPUs (Intel Xeon).", "melt, quench and vibrations of the glass with PET-MAD, 6 runs (102 atoms): 1,011 to 1,503 s each on 4 vCPUs (Intel Xeon).", "r²SCAN relaxation of the glass in our DFT code, 6 runs (102 atoms): 425 to 1,458 s each on 16 vCPUs (Intel Xeon).", "levels of the glass in our DFT code, once with HSE06 and twice with dielectric-dependent PBE0, 6 runs (102 atoms): 861 to 1,681 s each on 16 vCPUs (Intel Xeon).", "melt and quench of the insulator on the channel with PET-MAD, 10 runs (279 atoms): 492 to 1,626 s each on 16 vCPUs (AMD EPYC, Intel Xeon).", "r²SCAN relaxation of the stack in our DFT code, 10 runs (369 atoms): 461 to 1,441 s each on 16 vCPUs (AMD EPYC, Intel Xeon)."]}